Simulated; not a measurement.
{"formula": "NdBi2O4Br", "space_group": "P4/mmm", "property": "electronic permittivity and Born charges", "method": {"name": "HSE06 perturbation theory, with the ions held, on the structure from r²SCAN", "program": "our DFT code", "known_error": "In our tests of HSE06 on 19 crystals without moments, the electronic permittivity was typically 2% from the measured one, and at worst 35% too low, but no tested crystal had 4f in the core."}, "notes": ["The indices and the reflectance, at normal incidence, hold well below the gap and above the vibrations, and the polarisability is by Clausius and Mossotti's relation. A single permittivity is a mean over directions, and the single index and the reflectance follow from the mean electronic permittivity. The principal indices are listed lowest first, and the birefringence is their spread.", "Tensors have x along a and y in the plane of a and b, and a Born tensor is that of the atom at its site's listed position, with a row for each direction of the field.", "The structure's stability wasn't tested in HSE06.", "The values leave out spin–orbit coupling.", "The remaining notes are on the crystal's structure and ground state.", "Nd is calculated as trivalent, with its 4f electrons held in the core, so their moment and levels are left out. Its PAW file is pslibrary's, regenerated with an added f projector that was set by agreement with VASP.", "The gap in r²SCAN is typically 20 to 30% too narrow, by our tests.", "With spin–orbit coupling a gap in r²SCAN is usually too narrow, so it needn't be nearer the real one than the gap without.", "The ground state's values with spin–orbit coupling are our DFT code's without it, plus the changes that VASP finds in r²SCAN, since our DFT code can't add it with our PAW files that hold 4f electrons in the core."], "caution": "The crystal's structure or ground state is in some doubt; see the notes after the results.", "values": {"electronic_permittivity": 5.19, "refractive_index": 2.28, "principal_refractive_indices": [2.155, 2.337, 2.337], "birefringence": 0.182, "reflectance_below_the_gap": 0.152, "electronic_polarisability_Å3_per_formula_unit": 20.2, "electronic_permittivity_tensor": [[5.46, 0, 0], [0, 5.46, 0], [0, 0, 4.64]], "born_charges_e": [{"site": "Nd", "mean": 4.27, "tensor": [[3.75, 0, 0], [0, 3.75, 0], [0, 0, 5.32]]}, {"site": "Bi", "mean": 4.41, "tensor": [[5.23, 0, 0], [0, 5.23, 0], [0, 0, 2.77]]}, {"site": "O", "mean": -2.81, "tensor": [[-3.97, 0, 0], [0, -2.19, 0], [0, 0, -2.27]]}, {"site": "Br", "mean": -1.83, "tensor": [[-1.87, 0, 0], [0, -1.87, 0], [0, 0, -1.76]]}]}, "structure": {"cell": {"a": 3.945, "c": 9.344}, "sites": [["Nd", "1a", 0, 0, 0], ["Bi", "2h", 0.5, 0.5, 0.272], ["O", "4i", 0, 0.5, 0.1571], ["Br", "1b", 0, 0, 0.5]], "relaxed_in": "r²SCAN", "starting_structure": "a measured one from the Crystallography Open Database"}, "ground_state": {"method": "r²SCAN", "program": "our DFT code", "energy_above_hull_meV_per_atom": 0, "magnetic_order_without_4f_moments": "none"}, "notes_on_the_results": {"notes": ["The remaining notes are on the crystal's structure and ground state.", "The ground state's band edges weren't searched for again with spin–orbit coupling, so its gap with that may be too wide."]}, "run_times": {"this_property": ["Our DFT code, HSE06 single point (8 atoms, 32 k-points): 21 s on 16 vCPUs (Intel Xeon).", "Our DFT code, HSE06 DFPT permittivity and Born charges with their ground state (8 atoms, 32 k-points, 128-point k-mesh for the field's response in a reduced basis, 400-point k-mesh for the sum of the electric susceptibility, 18-point k-mesh for the exact exchange in that response): 8.5 min on 32 vCPUs (Intel Xeon).", "Together these used 4.6 vCPU-hours."]}}